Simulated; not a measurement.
{"formula": "Pu2Pt4GaSi3", "space_group": "P-4m2", "property": "Bader charges", "method": {"name": "r²SCAN, with Bader's analysis of the density", "program": "our DFT code", "known_error": "In our tests on over 100 crystals, our DFT code's and VASP's mean charges of an element differed by 0.01 e in the median, and by about 0.3 e at most, in perchlorates, where our DFT code's match a calculation with all the electrons."}, "notes": ["Sites are numbered by element in the order of the structure's list, and are given only where an element's atoms differ by 0.05 e or more.", "A Bader charge is not an oxidation state: in a salt it's usually smaller, and in an alloy it also counts how the atoms share the space.", "Our own script averages the atoms' charges, and gives any maximum of the density on a bond between two like atoms of a non-metal or metalloid to those atoms.", "Electrons between the atoms, as in an electride, count as an atom's unless the density has a maximum there.", "The values leave out spin–orbit coupling.", "The remaining notes are on the crystal's structure and ground state.", "A partly filled 5f shell has several states in r²SCAN, and a calculation can end in one that is up to 0.1 eV per atom above the lowest, with another gap and another ranking of the magnetic orders. In our tests, r²SCAN's volumes for metals with moments on plutonium ran from 6% too small to 10% too large.", "The ground state's moments on plutonium are the spins alone, without the orbital moments that spin–orbit coupling brings. The real moments on plutonium, and their order, may be quite different, and in many such metals they vanish.", "DFT can miss strong correlation in the 5f bands of plutonium, so the real states at the Fermi level may be quite different.", "r²SCAN can give a metal moments that are too large, or that the real one lacks, and can choose the wrong order."], "values": {"mean_charges_e": {"Pu": 1.56, "Pt": -1.53, "Ga": 0.54, "Si": 0.82}, "charges_of_unlike_sites_e": {"Pt1": -1.25, "Pt2": -1.27, "Pt3": -1.81, "Si1": 0.62, "Si2": 0.92}, "mean_basin_volumes_Å3": {"Pu": 19.9, "Pt": 22.5, "Ga": 12.5, "Si": 11.9}}, "structure": {"cell": {"a": 4.227, "c": 9.96}, "sites": [["Pu", "2g", 0, 0.5, 0.2539], ["Pt", "1a", 0, 0, 0], ["Pt", "1b", 0.5, 0.5, 0], ["Pt", "2g", 0, 0.5, 0.632], ["Ga", "1c", 0.5, 0.5, 0.5], ["Si", "1d", 0, 0, 0.5], ["Si", "2g", 0, 0.5, 0.8701]], "relaxed_in": "r²SCAN", "starting_structure": "a calculated one from the Alexandria database"}, "ground_state": {"method": "r²SCAN", "program": "our DFT code", "energy_above_hull_meV_per_atom": 0, "magnetic_order": "antiferromagnetic"}, "run_times": {"this_property": ["Our DFT code, r²SCAN single point with Bader charges (20 atoms, 280 k-points, spin-polarised): 4.5 min on 32 vCPUs (AMD EPYC)."]}}